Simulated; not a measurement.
{"title": "Si₂H₆(g) → SiH₃* + SiH₃*, at the two atoms of one dimer (bare Ge and bare Ge) on otherwise H-covered Si₀.₅Ge₀.₅(001)-2×1, strained to the lattice of Si (−2.0%)", "sort": "dissociative adsorption", "process": "epitaxy on Si₀.₅Ge₀.₅ from the vapour, or its doping, pretreatment or contamination", "equation": "Si₂H₆(g) → SiH₃* + SiH₃*", "surface": "H-covered Si₀.₅Ge₀.₅(001)-2×1, strained to the lattice of Si (−2.0%): rows of dimers, eight to a cell. Each dangling bond bears H, except at the reacting site. The site is the two atoms of one dimer (Ge and Ge), which are bare. What it costs to uncover a site isn't counted. In the equation, * marks a group on the surface.", "molecules": ["disilane"], "series": [{"series": "dissociative adsorption, as the crystal changes (reaction: Si₂H₆(g) → SiH₃* + SiH₃*; face: (001)-2×1; cover of the other sites: H; strain: that of growth on Si; at the two atoms of one dimer (bare Ge and bare Ge))", "what_changes": "the crystal", "here": "Si₀.₅Ge₀.₅"}, {"series": "dissociative adsorption, as the site's atoms change (reaction: Si₂H₆(g) → SiH₃* + SiH₃*; crystal: Si₀.₅Ge₀.₅; face: (001)-2×1; cover of the other sites: H; site: the two atoms of one dimer; strain: that of growth on Si)", "what_changes": "the site's atoms", "here": "at the two atoms of one dimer (bare Ge and bare Ge)"}, {"series": "dissociative adsorption, as the reaction changes (crystal: Si₀.₅Ge₀.₅; face: (001)-2×1; cover of the other sites: H; strain: that of growth on Si; at the two atoms of one dimer (bare Ge and bare Ge))", "what_changes": "the reaction", "here": "Si₂H₆(g) → SiH₃* + SiH₃*"}], "method": {"slab": "The slab has 7 atomic layers, and was built, before its strain, at the weighted mean of the r²SCAN+rVV10 lattice constants of Si and Ge. Its atoms are in one fixed random arrangement, apart from the site's, and other arrangements would give other values. Its lowest two layers are held, as is the underside's ending of H. The top's reconstruction and cover were chosen, and weren't tested against others. For this record DFT relaxed all but the 64 held atoms of the slab's 158 (Ge₅₇Si₅₅H₄₆), in a periodic cell of 15.37 by 15.37 Å at 90° (2.36 nm²) that is 27.5 Å high.", "dft": "Plane-wave PAW DFT in our DFT code, with a cutoff of 510 eV (around which the plane waves fade out), the single k-point (0.25, 0.25), Gaussian smearing of 0.02 eV and a dipole correction. Each gas is one molecule in a box, at the same cutoff. Structures were converged on r²SCAN+rVV10's own forces, to 0.03 eV/Å unless a doubt says otherwise, by our optimiser, in which a learned potential only chooses the next point. Each energy is then a single point with a search for lower electronic states, magnetic ones included. The values in HSE06-D3(BJ), rev-vdW-DF2 and RPBE are such single points on r²SCAN+rVV10's structures, and not those methods' own minima or saddles. RPBE has no dispersion term, so can put a state that dispersion binds, as it does a large adsorbed molecule, far too high.", "search": "Paths were searched with the potential PET-MAD (PET-MAD-S 1.6, learned from r²SCAN without spin), with D3(BJ) added. From 2 choices of reacting atoms it relaxed 112 poses with the bonds half made, tried to climb from 22 of them to saddles, and drove the bonds from 10 other starts, and found 9 paths, repeats included. 3 of the lowest paths were then tried in DFT. The record gives one that runs downhill from the gas if there is one, and otherwise the lowest, preferring those without side reactions. Each saddle has a negative curvature in DFT, and was followed down on both sides. A lower path, or another reaction altogether, may exist. Any barrier between the gas and the path's start wasn't searched for in DFT.", "clusters": "A value “on a cluster” is the slab's in HSE06-D3(BJ), plus the named method's less HSE06-D3(BJ)'s on H18Ge6Si5, which is cut from each structure around the reacting atoms, with H on its 12 cut bonds. A gas is its own cluster. Those runs are our DFT code's, all-electron and scalar-relativistic, with the functionals in x2c-TZVPPall with added diffuse functions, and with no counterpoise correction. Whatever the cluster leaves out, such as most of a molecule's binding by dispersion, stays the hybrid's. As a test of the cut, the change from r²SCAN+rVV10 to HSE06-D3(BJ) in the barrier differs by 0.02 eV between cluster and slab, or 4% of that value.", "zero_point_terms": "They are harmonic, from the vibrations of 14 atoms at and around the reacting bonds, with all the others held. Each is for r²SCAN+rVV10's own states, and needn't suit a method whose value is between others.", "warnings": "The optimiser's points go through the program's interface for dynamics, which can warn of a trajectory's energy whenever the search jumps to an unrelated structure. A real change of electronic state at a given structure shows against its single point, and is then listed as a doubt."}, "known_errors": ["This sort of step missed our check against measurements. Against 3 measured activation energies of hydrides' and HCl's sticking on Si(001) and Ge(001), with zero-point terms added and the lowest of our mechanisms for each, r²SCAN+rVV10 was off by 0.33 eV on average (98% of their mean size), and too low in each. On the same structures the error was 0.26 eV (77%) in HSE06-D3(BJ), 0.21 eV (62%) in rev-vdW-DF2, 0.19 eV (57%) in RPBE. An apparent activation energy of sticking is only a rough measure of the saddle's energy from the gas.", "In 94 random steps of this kind, a second search with two to four times the tries found a path more than 0.1 eV lower, or one with no barrier, in 6, where barriers averaged 1.0 eV. Six slower ones hadn't ended, and neither search can find a mechanism that wasn't among its routes.", "On our structures, mostly of non-metals, VASP's single points repeated 133 of r²SCAN+rVV10's barriers to 0.008 eV on average (1% of their mean size), and 159 reaction energies to 0.012 eV (1%). A finer k-mesh moved such values by under 0.01 eV on average (under 1%), and by 0.17 eV at most.", "Energies are electronic ones, extrapolated to no smearing, with no zero-point, thermal or entropy terms and no spin–orbit coupling. They hold for this slab and coverage, and the slab's size wasn't varied for this case."], "reacting_bonds": {"site_and_mechanism": "SiH₃ goes to a surface Ge atom and SiH₃ to the other", "bonds_to_form": ["Si159–Ge11", "Si160–Ge12"], "bonds_to_break": ["Si159–Si160"]}, "outcome": "One saddle was found on the path.", "values": [{"quantity": "barrier", "definition": "The energy of the saddle less that of the adsorbed complex. The path itself starts 0.03 eV above the latter, and no barrier between those two was calculated.", "eV": {"r²SCAN+rVV10": 0.43, "HSE06-D3(BJ)": 0.38, "rev-vdW-DF2": 0.48, "RPBE": 0.61, "ωB97M-V on a cluster": 0.44}, "agreement": "The slab's 3 methods with dispersion span 0.10 eV, or 23% of r²SCAN+rVV10's value.", "zero_point_term_to_add_eV": {"r²SCAN+rVV10": 0.02}}, {"quantity": "saddle's energy from the gas", "definition": "The energy of the saddle less that of the reactants apart. It's negative where the saddle lies below the gas's level.", "eV": {"r²SCAN+rVV10": -0.02, "HSE06-D3(BJ)": -0.26, "rev-vdW-DF2": 0.07, "RPBE": 0.95, "ωB97M-V on a cluster": -0.14}, "agreement": "The slab's 3 methods with dispersion disagree on the sign, and span 0.33 eV.", "zero_point_term_to_add_eV": {"r²SCAN+rVV10": 0.04}}, {"quantity": "reverse barrier", "definition": "The energy of the saddle less that of the path's end.", "eV": {"r²SCAN+rVV10": 2.13, "HSE06-D3(BJ)": 2.08, "rev-vdW-DF2": 1.86, "RPBE": 2.12, "ωB97M-V on a cluster": 2.18}, "agreement": "The slab's 3 methods with dispersion span 0.27 eV, or 13% of r²SCAN+rVV10's value.", "zero_point_term_to_add_eV": {"r²SCAN+rVV10": 0.0}}, {"quantity": "largest rise", "definition": "Each method's own largest rise from one state to a later one, between the reactants and the products, among the states that it calculated. In r²SCAN+rVV10 it's from the adsorbed complex to the saddle.", "eV": {"r²SCAN+rVV10": 0.43, "HSE06-D3(BJ)": 0.38, "rev-vdW-DF2": 0.48, "RPBE": 0.95, "ωB97M-V on a cluster": 0.44}, "agreement": "The slab's 3 methods with dispersion span 0.10 eV, or 23% of r²SCAN+rVV10's value.", "zero_point_term_to_add_eV": {"r²SCAN+rVV10": 0.02}}, {"quantity": "adsorption energy", "definition": "The energy of the adsorbed complex less that of the reactants apart. It's negative where the gas binds, before it reacts. Only places near the reacting sites were searched.", "eV": {"r²SCAN+rVV10": -0.44, "HSE06-D3(BJ)": -0.64, "rev-vdW-DF2": -0.42, "RPBE": 0.33, "ωB97M-V on a cluster": -0.58}, "agreement": "The slab's 3 methods with dispersion agree on the sign, and span 0.22 eV, or 50% of r²SCAN+rVV10's value. RPBE, without dispersion, has the opposite sign to r²SCAN+rVV10.", "zero_point_term_to_add_eV": {"r²SCAN+rVV10": 0.02}}, {"quantity": "reaction energy", "definition": "The energy of the path's end less that of the reactants apart. It's negative where the step releases energy. The product is the minimum in which this path ends, and may not be the lowest.", "eV": {"r²SCAN+rVV10": -2.14, "HSE06-D3(BJ)": -2.34, "rev-vdW-DF2": -1.79, "RPBE": -1.18, "ωB97M-V on a cluster": -2.32}, "agreement": "The slab's 3 methods with dispersion agree on the sign, and span 0.55 eV, or 26% of r²SCAN+rVV10's value. RPBE, without dispersion, has the same sign as r²SCAN+rVV10.", "zero_point_term_to_add_eV": {"r²SCAN+rVV10": 0.04}}], "rate_constants": {"about": "log₁₀ of rates in s⁻¹ over one saddle at one site, by harmonic transition-state theory. Each takes its method's energies, and r²SCAN+rVV10's quantum vibrations of the atoms that the zero-point terms cover, with those under 50 cm⁻¹ raised to that. The spread is that of the methods with dispersion. It isn't the whole error, since tunnelling, other paths, anharmonic motion and the other atoms' entropy are left out. None is given where a barrier is too low for the theory, or from a molecule that the method binds by under 3kT. They haven't been checked against measurements, and aren't rates of growth or etching.", "tables": [{"of": "From the gas over the saddle. It's for a free site and an ideal gas at 1 Torr, and holds while adsorbed molecules mostly desorb again. None is given where they would mostly fill the site.", "rates": [{"celsius": 400, "log10_per_second": {"r²SCAN+rVV10": 0.9, "HSE06-D3(BJ)": 2.7, "rev-vdW-DF2": 0.2, "RPBE": -6.4, "ωB97M-V on a cluster": 1.8}, "spread_in_decades": 2.5}, {"celsius": 600, "log10_per_second": {"r²SCAN+rVV10": 1.0, "HSE06-D3(BJ)": 2.5, "rev-vdW-DF2": 0.6, "RPBE": -4.5, "ωB97M-V on a cluster": 1.8}, "spread_in_decades": 1.9}, {"celsius": 800, "log10_per_second": {"r²SCAN+rVV10": 1.2, "HSE06-D3(BJ)": 2.4, "rev-vdW-DF2": 0.8, "RPBE": -3.3, "ωB97M-V on a cluster": 1.8}, "spread_in_decades": 1.6}, {"celsius": 1000, "log10_per_second": {"r²SCAN+rVV10": 1.3, "HSE06-D3(BJ)": 2.3, "rev-vdW-DF2": 1.0, "RPBE": -2.5, "ωB97M-V on a cluster": 1.8}, "spread_in_decades": 1.3}]}, {"of": "From the adsorbed complex over the saddle. The molecule can desorb instead, so this doesn't rank gases by how readily they react.", "rates": [{"celsius": 400, "log10_per_second": {"r²SCAN+rVV10": 8.4, "HSE06-D3(BJ)": 8.7, "rev-vdW-DF2": 8.0, "RPBE": null, "ωB97M-V on a cluster": 8.3}, "spread_in_decades": 0.7}, {"celsius": 600, "log10_per_second": {"r²SCAN+rVV10": 9.2, "HSE06-D3(BJ)": 9.4, "rev-vdW-DF2": 8.8, "RPBE": null, "ωB97M-V on a cluster": 9.1}, "spread_in_decades": 0.6}, {"celsius": 800, "log10_per_second": {"r²SCAN+rVV10": 9.6, "HSE06-D3(BJ)": 9.8, "rev-vdW-DF2": 9.4, "RPBE": null, "ωB97M-V on a cluster": 9.6}, "spread_in_decades": 0.4}, {"celsius": 1000, "log10_per_second": {"r²SCAN+rVV10": 9.9, "HSE06-D3(BJ)": 10.1, "rev-vdW-DF2": 9.7, "RPBE": null, "ωB97M-V on a cluster": 9.9}, "spread_in_decades": 0.4}]}, {"of": "Backwards from the path's end over the saddle.", "rates": [{"celsius": 400, "log10_per_second": {"r²SCAN+rVV10": -4.3, "HSE06-D3(BJ)": -3.9, "rev-vdW-DF2": -2.2, "RPBE": -4.3, "ωB97M-V on a cluster": -4.6}, "spread_in_decades": 2.4}, {"celsius": 600, "log10_per_second": {"r²SCAN+rVV10": -0.6, "HSE06-D3(BJ)": -0.3, "rev-vdW-DF2": 0.9, "RPBE": -0.6, "ωB97M-V on a cluster": -0.9}, "spread_in_decades": 1.8}, {"celsius": 800, "log10_per_second": {"r²SCAN+rVV10": 1.7, "HSE06-D3(BJ)": 1.9, "rev-vdW-DF2": 2.9, "RPBE": 1.7, "ωB97M-V on a cluster": 1.4}, "spread_in_decades": 1.5}, {"celsius": 1000, "log10_per_second": {"r²SCAN+rVV10": 3.2, "HSE06-D3(BJ)": 3.4, "rev-vdW-DF2": 4.3, "RPBE": 3.2, "ωB97M-V on a cluster": 3.0}, "spread_in_decades": 1.3}]}]}, "states": {"about": "All of these are r²SCAN+rVV10's, unless a key names another method. An atom's number is its place in the cell, and a bonded neighbour is any atom within about 1.3 times the sum of the covalent radii, which at a saddle can be a mere contact. Energies count from the surface before the step, with any arriving gas far away. An imaginary wavenumber is from DFT's curvature along a direction that the optimiser's model gave, so its size is a lower limit. Stiff vibrations are the harmonic ones above 1300 cm⁻¹, of the atoms around the reacting bonds alone. Bader's charges are left out where their basins were doubtful, and on a slab with covalent bonds between like atoms, where their signs can mislead. Löwdin's are on another scale, and are too positive by the electrons that their orbitals miss, as their mean shows. A slab's gap and edges are those of the whole thin slab at its k-points, surface states and underside included, so they aren't the material's own. Those points omit Γ, so they can overstate even the slab's gap, and serve only to compare states. Where a molecule has no bound empty level, its LUMO is a state of its box. The dipole is the whole cell's, and is positive where its positive end is on top.", "in_order": [{"state": "the surface before the step", "is": "a minimum", "bonded_neighbours_Å": {"Ge11": "Si27 2.46, Ge12 2.48, Ge23 2.50", "Ge12": "Ge24 2.40, Ge28 2.41, Ge11 2.48"}, "loewdin_charges_e": {"Ge11": -0.13, "Ge12": 0.22, "mean of all atoms": 0.03}, "gap_eV": {"r²SCAN+rVV10": 1.13, "HSE06-D3(BJ)": 1.54}, "band_edges_from_the_vacuum_eV": {"r²SCAN+rVV10": {"highest_filled": -5.02, "lowest_empty": -3.89}, "HSE06-D3(BJ)": {"highest_filled": -5.21, "lowest_empty": -3.67}}, "dipole_e_Å": 0.19}, {"state": "the arriving gas", "is": "a molecule of Si₂H₆", "lengths_Å": {"Si159–Si160": 2.34}, "stiff_vibrations_per_cm": [2209, 2214, 2215, 2216, 2224, 2225], "bonded_neighbours_Å": {"Si159": "H164 1.48, H165 1.48, H166 1.48, Si160 2.34", "Si160": "H163 1.48, H162 1.48, H161 1.48, Si159 2.34"}, "loewdin_charges_e": {"Si159": 0.4, "Si160": 0.4, "mean of all atoms": 0.05}, "homo_lumo_gap_eV": {"r²SCAN+rVV10": 7.19, "HSE06-D3(BJ)": 7.45}}, {"state": "the adsorbed complex", "is": "a minimum off the path, the lowest that was found with the gas whole, which may lie at another site", "energy_eV": -0.44, "lengths_Å": {"Si159–Si160": 2.33, "H162–Ge12": 2.03, "Si160–Ge12": 3.35}, "stiff_vibrations_per_cm": [1921, 2211, 2217, 2224, 2231, 2240], "bonded_neighbours_Å": {"Ge12": "Ge24 2.42, Ge28 2.42, Ge11 2.51", "Si159": "H164 1.48, H165 1.48, H166 1.49, Si160 2.33", "Si160": "H161 1.48, H163 1.48, H162 1.53, Si159 2.33", "H162": "Si160 1.53"}, "loewdin_charges_e": {"Ge12": 0.21, "Si159": 0.4, "Si160": 0.45, "H162": -0.08, "mean of all atoms": 0.03}, "gap_eV": {"r²SCAN+rVV10": 1.38, "HSE06-D3(BJ)": 1.8}, "dipole_e_Å": 0.42}, {"state": "the path's start", "is": "a minimum", "energy_eV": -0.41, "lengths_Å": {"Si159–Ge11": 4.16, "Si160–Ge12": 3.3, "Si159–Si160": 2.34}}, {"state": "the saddle", "is": "a saddle", "energy_eV": -0.02, "lengths_Å": {"Si159–Ge11": 3.37, "Si160–Ge12": 2.77, "Si159–Si160": 2.5}, "angles_deg": {"Si160–Si159–Ge11": 113, "Si159–Si160–Ge12": 62}, "imaginary_wavenumber_per_cm": 109, "stiff_vibrations_per_cm": [2120, 2204, 2230, 2233, 2237, 2264], "bonded_neighbours_Å": {"Ge11": "Si27 2.45, Ge23 2.49, Ge12 2.58", "Ge12": "Ge24 2.44, Ge28 2.44, Ge11 2.58, Si159 2.70, Si160 2.77", "Si159": "H166 1.48, H164 1.48, H165 1.50, Si160 2.50, Ge12 2.70", "Si160": "H162 1.48, H163 1.48, H161 1.48, Si159 2.50, Ge12 2.77"}, "loewdin_charges_e": {"Ge11": -0.14, "Ge12": 0.09, "Si159": 0.47, "Si160": 0.46, "mean of all atoms": 0.03}, "gap_eV": {"r²SCAN+rVV10": 1.47, "HSE06-D3(BJ)": 1.9}, "dipole_e_Å": 0.41}, {"state": "the path's end", "is": "a minimum", "energy_eV": -2.14, "lengths_Å": {"Si159–Ge11": 2.37, "Si160–Ge12": 2.37, "Si159–Si160": 4.26}, "stiff_vibrations_per_cm": [2199, 2201, 2212, 2212, 2215, 2218], "bonded_neighbours_Å": {"Ge11": "Si159 2.37, Si27 2.38, Ge23 2.43, Ge12 2.49", "Ge12": "Si160 2.37, Ge24 2.42, Ge28 2.42, Ge11 2.49", "Si159": "H164 1.49, H165 1.49, H166 1.49, Ge11 2.37", "Si160": "H162 1.48, H163 1.48, H161 1.49, Ge12 2.37"}, "loewdin_charges_e": {"Ge11": -0.05, "Ge12": -0.02, "Si159": 0.43, "Si160": 0.43, "mean of all atoms": 0.03}, "gap_eV": {"r²SCAN+rVV10": 1.86, "HSE06-D3(BJ)": 2.29}, "dipole_e_Å": 0.26}]}, "structures": {"about": "Positions in Å of the reacting groups and the atoms that hold them, with the vacuum along +z. The slab is periodic in its plane, so two bonded atoms may be printed a cell apart. The minima and saddles are r²SCAN+rVV10's.", "the path's start": "Ge11 8.14 7.79 15.78; Ge12 10.55 7.69 15.06; Ge23 7.80 5.88 14.19; Ge24 11.48 5.70 14.07; Si27 7.85 9.55 14.10; Ge28 11.47 9.64 13.97; Si159 10.34 9.34 18.96; Si160 12.18 8.43 17.84; H161 12.96 7.50 18.69; H162 11.69 7.54 16.70; H163 13.08 9.43 17.22; H164 9.57 8.24 19.58; H165 10.85 10.25 20.01; H166 9.47 10.10 18.03", "the saddle": "Ge11 8.06 7.79 15.74; Ge12 10.58 7.71 15.18; Ge23 7.80 5.88 14.17; Ge24 11.45 5.71 14.09; Si27 7.85 9.56 14.07; Ge28 11.44 9.65 13.97; Si159 10.67 7.84 17.88; Si160 12.88 7.78 16.72; H161 13.32 6.56 17.44; H162 13.42 7.73 15.34; H163 13.34 9.04 17.36; H164 9.91 6.58 18.03; H165 11.66 7.88 19.01; H166 9.90 9.09 17.93", "the path's end": "Ge11 8.39 7.77 15.38; Ge12 10.88 7.71 15.38; Ge23 7.80 5.77 14.13; Ge24 11.46 5.75 14.10; Si27 7.85 9.65 14.02; Ge28 11.46 9.61 13.99; Si159 7.49 7.92 17.57; Si160 11.74 7.72 17.59; H161 10.99 6.72 18.40; H162 13.18 7.34 17.58; H163 11.60 9.05 18.22; H164 7.44 6.58 18.20; H165 8.32 8.82 18.40; H166 6.11 8.47 17.50"}, "run_times": ["relaxations with the learned potential PET-MAD and D3(BJ) (158 atoms): 39 s on 8 vCPUs (AMD EPYC).", "r²SCAN+rVV10 relaxation in our DFT code, with the learned potential PET-MAD choosing the steps, 6 runs (158 to 166 atoms): 91 to 267 s each on 16 vCPUs (AMD EPYC, Intel Xeon).", "r²SCAN+rVV10 single point in our DFT code, with a search for lower electronic states, 9 runs (158 to 166 atoms): 145 to 284 s each on 16 vCPUs (AMD EPYC).", "search for the step's paths with the learned potential PET-MAD and D3(BJ) (166 atoms): 4,270 s on 16 vCPUs (AMD EPYC).", "r²SCAN+rVV10 relaxation of a molecule in our DFT code, with the learned potential PET-MAD choosing the steps (8 atoms): 16 s on 8 vCPUs (AMD EPYC).", "r²SCAN+rVV10 single point of a molecule in our DFT code, with a search for lower electronic states (8 atoms): 25 s on 8 vCPUs (AMD EPYC).", "r²SCAN+rVV10 search for saddles and their ends in our DFT code, with the learned potential PET-MAD choosing the steps (166 atoms): 1,879 s on 16 vCPUs (AMD EPYC).", "rev-vdW-DF2 single point of a molecule in our DFT code, with a search for lower electronic states (8 atoms): 11 s on 8 vCPUs (AMD EPYC).", "RPBE single point of a molecule in our DFT code, with a search for lower electronic states (8 atoms): 6 s on 8 vCPUs (AMD EPYC).", "HSE06-D3(BJ) single point of a molecule in our DFT code, with a search for lower electronic states (8 atoms): 13 s on 8 vCPUs (AMD EPYC).", "rev-vdW-DF2 single point in our DFT code, with a search for lower electronic states (158 atoms): 116 s on 16 vCPUs (AMD EPYC).", "RPBE single point in our DFT code, with a search for lower electronic states (158 atoms): 159 s on 16 vCPUs (AMD EPYC).", "HSE06-D3(BJ) single point in our DFT code, with a search for lower electronic states (158 atoms): 27 s on one H200.", "rev-vdW-DF2 single points on 3 structures in our DFT code, with a search for lower electronic states (166 atoms): 816 s on 16 vCPUs (Intel Xeon).", "RPBE single points on 3 structures in our DFT code, with a search for lower electronic states (166 atoms): 578 s on 16 vCPUs (AMD EPYC).", "HSE06-D3(BJ) single points on 3 structures in our DFT code, with a search for lower electronic states (166 atoms): 90 s on one H200.", "r²SCAN+rVV10 force constants by finite differences in our DFT code, 4 runs (158 to 166 atoms): 944 to 2,111 s each on 16 vCPUs (AMD EPYC).", "r²SCAN+rVV10 force constants by finite differences in our DFT code (8 atoms): 80 s on 8 vCPUs (AMD EPYC).", "single points of a molecule or a capped cluster in HSE06-D3(BJ), ωB97M-V, r²SCAN+rVV10, in a triple-zeta basis, in our DFT code, 5 runs (8 to 29 atoms): 5 to 91 s each on 8 vCPUs (AMD EPYC)."]}